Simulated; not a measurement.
{"formula": "Pd9Sb2Te", "space_group": "P4/mmm", "property": "optical response and colour of a metal", "method": {"name": "r²SCAN", "program": "dft", "known_error": "In our tests on 21 metals, its reflectance near 633 nm missed the measured one by 4 percentage points in the median, but by 19 to 28 in copper, TiN and AuAl₂, and in an earlier test by 38 in VN."}, "notes": ["The spectrum is that of independent particles, without local fields or spin–orbit coupling. The free electrons' damping isn't calculated, but taken as 0.1 eV. The transitions between bands are smeared by 0.1 eV, and their lifetimes, which would smooth peaks and dips, are left out.", "A reflectance is a flat surface's at normal incidence, and the colour is that of its mirror reflection in daylight. They and ε are means over polarisations. The film is free-standing and has that mean ε, and the sunlight is AM1.5G. The sphere is far smaller than the wavelength, and a value for a range is a mean over photon energy.", "The lowest plasmon is taken as the first energy at which ε₁ rises through zero with an ε₂ under 2, or under 5 if that zero is sharp. The strongest peak of energy loss can lie far higher. Over 8 eV ε₁ often grazes zero, so the plasmon can be many eV wide, and another zero could have counted. Its energy hasn't been tested against measurement."], "structure": {"cell": {"a": 4.022, "c": 12.254}, "sites": [["Pd", "1a", 0, 0, 0], ["Pd", "2e", 0, 0.5, 0.5], ["Pd", "2g", 0, 0, 0.3392], ["Pd", "4i", 0, 0.5, 0.1759], ["Sb", "2h", 0.5, 0.5, 0.3313], ["Te", "1c", 0.5, 0.5, 0]], "relaxed_in": "r²SCAN", "starting_structure": "a calculated one from the Alexandria database"}, "values": {"unscreened_plasma_energy_of_free_electrons_eV": 3.38, "polarisation_of_plasmon_and_onset": "none, as they are those of the mean ε", "lowest_plasmon_eV": 13.81, "interband_onset_eV": null, "reflectance_percent": {"450 nm": 60, "550 nm": 62, "633 nm": 64, "650 nm": 64}, "permittivity_at_633_nm": {"ε1": -6.0, "ε2": 31}, "interband_ε2": {"0.5 eV": 68, "0.75 eV": 43, "1 eV": 25, "1.25 eV": 21, "1.5 eV": 33, "2 eV": 29, "3 eV": 11, "5 eV": 6.7}, "plasmonic_quality_−ε1/ε2_at_633_nm": 0.2, "colour_CIELAB": {"L*": 83, "a*": 1, "b*": 2, "C*": 2}, "sunlight_absorbed_by_an_opaque_piece_percent": 39, "daylight_through_a_10_nm_film_percent": 18, "width_of_hyperbolic_range_eV": 0.0, "absorption_of_a_small_sphere_in_water_um2_per_um3": {"400 to 700 nm": 15, "700 to 1350 nm": 4.6}, "mean_interband_ε2_from_800_to_2500_nm": 35}, "ground_state": {"method": "r²SCAN", "program": "dft", "energy_above_hull_meV_per_atom": 90, "magnetic_order": "none"}, "notes_on_the_results": {"notes": ["The mean ε₁ first rises through zero at 1.13 eV, but with an ε₂ of 21 that is too damped to count as a plasmon. The lowest zero that is sharp, or has little loss, is the plasmon at 13.81 eV.", "Up to 8 eV, the mean ε₂ of the transitions between bands has a local peak of 35 at 1.8 eV. It is already over 1 at 0.3 eV, the lowest energy that is looked at, so no onset is given. A clear window, in which it stays under 1 just above the plasmon, is looked for only where the plasmon lies under 5 eV.", "The absorption of a small sphere of it in water has no strong, clear peak between 0.5 and 5 eV, but rises to 63 μm² per μm³ by 5 eV. The sphere's plasmon needs ε₁ near −3.5 and a small ε₂.", "From 4.75 eV to 5.18 eV, ε₁ is negative for one polarisation and positive for another. But to count as hyperbolic it has to be larger in size than ε₂ in both, and no such range is 0.05 eV wide. Within that stretch it comes nearest at 5.00 eV, where ε is −0.39 + 6.7i across c and 0.78 + 6.9i along c."]}, "run_times": {"this_property": ["r²SCAN single point with independent-particle optics (12 atoms, 288 k-points, 213 bands, k·p interpolation between the k-points): 5.3 min on 4 vCPUs (Intel Xeon)."]}}